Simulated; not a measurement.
{"reaction": "Si(nBu)(NMe2)3 → SiH(NMe2)3 + C4H8", "what": "β-Hydride elimination from nBu in butyltris(dimethylamino)silane, in the gas", "ligands": {"nBu": "butyl", "NMe2": "dimethylamido"}, "about": "Each species is calculated as one uncharged molecule in vacuum, in its lowest form found, whatever its form in a real solid, liquid or vapour. Molecules are chosen to fill series, and some have never been made.", "series": ["β-Hydride elimination from nBu in M(nBu)(NMe2)3, in the gas", "β-Hydride elimination from X in Si(NMe2)3X, in the gas", "β-Hydride elimination from nBu in Si(nBu)Z3, in the gas"], "method": {"program": "The DFT code, in Gaussian basis sets, with all electrons and scalar relativity (X2C).", "structures": "Shapes, conformers and spins were searched with the learned potential OrbMol-v2. The lowest few of each spin were then relaxed in PBE0-D3(BJ), which also gave the harmonic vibrations. That used x2c-TZVPPall on C and H, and the energies' basis on other atoms.", "energies": "Single points on those structures, each with a search for lower electronic states, in x2c-TZVPPall (quadruple zeta from K on) with added diffuse functions, and with no counterpoise correction. Open shells are unrestricted, and so is a singlet where that lowers it. Each species has the spin that is lowest in ωB97M-V, which is the main method. ωB97M(2) is a double hybrid.", "CCSD(T)": "On restricted Hartree–Fock orbitals, in x2c-TZVPPall, plus MP2's change on going to x2c-QZVPPall with added diffuse functions. Hf to Hg instead have cc-pwCVTZ-PP and cc-pwCVQZ-PP, with core potentials. The valence is correlated, with any shells just under it, and the rest is frozen. It isn't extrapolated to a complete basis.", "thermal_terms": "An ideal gas at 1 bar, of rigid rotors with PBE0-D3(BJ)'s unscaled harmonic vibrations. The entropy of modes under about 100 cm⁻¹ is damped by Grimme's formula. Only one conformer counts, so entropies and free energies of floppy molecules are rough. All the methods share these terms, and the spin–orbit shift.", "charges_and_bond_orders": "Intrinsic charges and spin populations come from the DFT code's own form of intrinsic atomic orbitals, and bond orders are Wiberg–Mayer indices in similar orbitals.", "spin_orbit_coupling": "Only degenerate radicals' first-order lowering is counted, from their PBE0 orbitals, or for a free atom from the DFT code's built-in PBE atom."}, "check_against_measurements": "This kind of step is unchecked, as the check had no such case. On 16 measured enthalpies of reductive elimination (of H2, CH4, SiH4 or a halogen, mostly from groups 13 and 14), ωB97M-V is off by a mean of 11 kJ/mol (3.7%), and passes the marks that were set beforehand.", "check_of_the_search": "Of 139 random reactions that were searched again, with 2.5 times the effort and other random starts, 0 of 263 species and 2 of 32 saddles came out over 4 kJ/mol lower. The largest fall in a barrier was 41 kJ/mol (13%). The reaction enthalpies moved by a mean of 0.1 kJ/mol (0.04%). That leaves out 1 whose repeat hadn't ended.", "products_less_reactants": {"enthalpy_at_298_K_kJ_per_mol": {"ωB97M-V": 122.7, "PBE0-D3(BJ)": 130.1, "r²SCAN-D4": 121.7, "ωB97M(2)": 121.3, "CCSD(T)": 117.5}, "agreement": "The 5 values agree on its sign. They span 13 kJ/mol, or 10% of ωB97M-V's.", "its_parts_kJ_per_mol": {"ωB97M-V electronic energy": 136.8, "spin–orbit shift": 0.0, "PBE0-D3(BJ) zero-point energy": -14.6, "heating to 298 K": 0.4}, "PBE0-D3(BJ)_entropy_at_298_K_J_per_mol_K": 178, "ωB97M-V_Gibbs_energy_at_1_bar_kJ_per_mol": {"298 K": 69, "500 K": 31, "700 K": -8}, "D3(BJ)_dispersion's_part_of_PBE0's_value_kJ_per_mol": 21.2}, "barrier": {"path": "One step, in the reactant's spin, in which a hydrogen moves from the ligand's β carbon to the centre, through a four-membered ring. No other mechanism was searched, and one may be faster.", "search": "It's the lowest found in 48 tries with the learned potential OrbMol-v2, refined in PBE0-D3(BJ). Only the potential's own saddle, which lies close by, was followed downhill to both sides.", "check_against_measurements": "This reaction counts as unchecked, as the check had too few cases like it. A check on 9 measured activation energies (of β-hydride elimination from alkyls of B, Al and Ga, and of the decay of SiH4, Si2H6 and GeH4) missed its marks, as only 5 gave a saddle in PBE0. With ωB97M-V added for such saddles, 9 of the same cases give one, and ωB97M-V is off by a mean of 10 kJ/mol (6.3%), and most on Si2H6, whose saddle lies under its products. Its changes between like molecules are 83% off, and too few are clear for a verdict.", "from_the_separate_reactants_to_the_saddle_without_tunnelling": {"enthalpy_at_298_K_kJ_per_mol": {"ωB97M-V": 336.0, "PBE0-D3(BJ)": 330.3, "r²SCAN-D4": 320.1, "ωB97M(2)": 339.2, "CCSD(T)": 339.0}, "agreement": "The 5 values agree on its sign. They span 19 kJ/mol, or 6% of ωB97M-V's.", "its_parts_kJ_per_mol": {"ωB97M-V electronic energy": 349.4, "spin–orbit shift": 0.0, "PBE0-D3(BJ) zero-point energy": -10.9, "heating to 298 K": -2.5}, "PBE0-D3(BJ)_entropy_at_298_K_J_per_mol_K": -23, "ωB97M-V_Gibbs_energy_at_1_bar_kJ_per_mol": {"298 K": 343, "500 K": 346, "700 K": 348}, "D3(BJ)_dispersion's_part_of_PBE0's_value_kJ_per_mol": -8.8}, "saddle_in_PBE0-D3(BJ)": {"imaginary_wavenumber_cm⁻¹": 411, "breaking": [{"bond": "C–H", "length_Å": 1.878, "order": 0.11}, {"bond": "Si–C", "length_Å": 2.269, "order": 0.29}], "forming": [{"bond": "Si–H", "length_Å": 1.572, "order": 0.55}], "moving_hydrogen's_intrinsic_charge_e": -0.24, "centre's_intrinsic_charge_e": 1.29, "atoms_Å": "Si 0.000 0.000 0.000; C -1.000 2.407 3.142; C -1.125 2.608 1.645; C 0.102 2.287 0.862; C 0.129 2.209 -0.503; H -1.925 2.683 3.650; H -0.197 3.021 3.557; H -0.783 1.365 3.376; H -1.954 2.027 1.232; H -1.354 3.659 1.426; H 1.048 2.329 1.393; H 0.076 0.515 1.483; H 1.077 2.279 -1.018; H -0.776 2.363 -1.078; C -2.752 -0.519 -0.533; N -1.640 -0.473 0.381; C -2.028 -0.899 1.700; H -2.460 -0.129 -1.505; H -3.589 0.083 -0.151; H -3.131 -1.542 -0.672; H -2.403 -1.931 1.690; H -1.180 -0.856 2.382; H -2.830 -0.271 2.116; C 0.295 0.370 -2.916; N -0.116 -0.344 -1.745; C -0.394 -1.721 -2.082; H -0.470 0.296 -3.703; H 1.226 -0.030 -3.355; H 0.457 1.427 -2.728; H -0.678 -2.291 -1.197; H -1.215 -1.797 -2.809; H 0.479 -2.219 -2.532; C 2.072 -0.968 1.643; N 1.540 -0.752 0.321; C 2.470 -1.220 -0.677; H 2.252 -2.036 1.829; H 3.033 -0.452 1.781; H 1.381 -0.601 2.401; H 2.115 -0.992 -1.677; H 3.451 -0.743 -0.547; H 2.629 -2.305 -0.607"}}, "rates": {"method": "Transition-state theory for this one path, with no tunnelling or recrossing. It's capped where the step or its reverse would outrun the collisions of hard spheres 5 Å across. It's the forward rate alone, in the high-pressure limit, so a small molecule at a reactor's pressure can be far slower, and a surface far faster. The rates aren't checked against measurements, and an error of 10 kJ/mol changes one 8-fold at 300 °C. The methods share their entropies, whose error can be tenfold too, and isn't in the spread.", "200 °C": {"log10_of_the_rate_per_s": {"ωB97M-V": -25.1, "PBE0-D3(BJ)": -24.5, "r²SCAN-D4": -23.4, "ωB97M(2)": -25.5, "CCSD(T)": -25.5}, "spread_across_methods_in_powers_of_ten": 2.1, "in_ωB97M-V": {"set_by": "the saddle", "ΔH_kJ_per_mol": 336, "log10_of_the_prefactor_of_exp(−ΔH/RT)_per_s": 11.9}}, "300 °C": {"log10_of_the_rate_per_s": {"ωB97M-V": -18.5, "PBE0-D3(BJ)": -18.0, "r²SCAN-D4": -17.1, "ωB97M(2)": -18.8, "CCSD(T)": -18.8}, "spread_across_methods_in_powers_of_ten": 1.7, "in_ωB97M-V": {"set_by": "the saddle", "ΔH_kJ_per_mol": 335, "log10_of_the_prefactor_of_exp(−ΔH/RT)_per_s": 12.1}}, "400 °C": {"log10_of_the_rate_per_s": {"ωB97M-V": -13.8, "PBE0-D3(BJ)": -13.4, "r²SCAN-D4": -12.6, "ωB97M(2)": -14.1, "CCSD(T)": -14.1}, "spread_across_methods_in_powers_of_ten": 1.5, "in_ωB97M-V": {"set_by": "the saddle", "ΔH_kJ_per_mol": 335, "log10_of_the_prefactor_of_exp(−ΔH/RT)_per_s": 12.2}}}, "species": [{"species": "Si(nBu)(NMe2)3", "name": "butyltris(dimethylamino)silane", "formula": "C10H27N3Si", "spin": "singlet", "starts_relaxed": {"by the learned potential": 48, "by DFT, until clearly higher": 2}, "in_PBE0-D3(BJ)": {"bonds_to_the_centre": [{"ligand": "nBu", "count": 1, "distances_Å": {"Si–C": 1.875}, "bond_order": 0.82, "relaxed_force_constant_N_per_m": 278, "ligand's_intrinsic_charge_e": -0.3}, {"ligand": "NMe2", "count": 3, "distances_Å": {"Si–N": 1.728}, "bond_order": 0.82, "relaxed_force_constant_N_per_m": 387, "ligand's_intrinsic_charge_e": -0.37}], "angles_degrees": {"C–Si–N": [108, 114], "N–Si–N": [105, 117]}, "centre's_charge_e": {"intrinsic": 1.41, "Bader": 3.07}, "dipole_moment_D": 0.32, "highest_filled_level_eV": -5.72, "orbital_gap_eV": 5.46, "zero_point_energy_kJ_per_mol": 976.4, "entropy_at_298_K_J_per_mol_K": 607, "strongest_harmonic_infrared_bands_[cm⁻¹,km/mol]": [[1021, 397], [1243, 192], [1326, 206], [2974, 572], [3010, 337]], "atoms_Å": "Si 0.000 0.000 0.000; C 0.228 3.502 4.065; C 0.094 3.374 2.559; C 0.090 1.930 2.084; C -0.033 1.786 0.570; H 0.228 4.546 4.385; H 1.158 3.048 4.416; H -0.595 2.997 4.577; H -0.828 3.862 2.225; H 0.913 3.909 2.066; H 1.010 1.440 2.422; H -0.726 1.393 2.580; H 0.814 2.288 0.089; H -0.926 2.314 0.217; C -1.563 -2.220 0.512; N -1.392 -0.795 0.646; C -2.634 -0.119 0.914; H -0.606 -2.704 0.313; H -2.251 -2.481 -0.305; H -1.972 -2.655 1.434; H -3.086 -0.489 1.844; H -2.482 0.953 1.027; H -3.374 -0.270 0.113; C -0.249 1.080 -2.565; N 0.184 0.001 -1.717; C 0.352 -1.235 -2.439; H -1.222 0.878 -3.037; H 0.473 1.253 -3.374; H -0.339 2.009 -2.002; H 0.705 -2.023 -1.772; H -0.585 -1.578 -2.903; H 1.091 -1.122 -3.243; C 1.368 -1.501 1.906; N 1.341 -0.905 0.595; C 2.650 -0.823 -0.001; H 1.725 -2.539 1.863; H 2.038 -0.957 2.587; H 0.371 -1.501 2.346; H 2.592 -0.349 -0.980; H 3.346 -0.240 0.620; H 3.090 -1.821 -0.129"}}, {"species": "SiH(NMe2)3", "name": "tris(dimethylamino)silane (3DMAS)", "formula": "C6H19N3Si", "spin": "singlet", "starts_relaxed": {"by the learned potential": 32, "by DFT, until clearly higher": 3}, "in_PBE0-D3(BJ)": {"bonds_to_the_centre": [{"ligand": "H", "count": 1, "distances_Å": {"Si–H": 1.49}, "bond_order": 0.85, "relaxed_force_constant_N_per_m": 272, "ligand's_intrinsic_charge_e": -0.19}, {"ligand": "NMe2", "count": 3, "distances_Å": {"Si–N": 1.72}, "bond_order": 0.83, "relaxed_force_constant_N_per_m": 409, "ligand's_intrinsic_charge_e": -0.37}], "angles_degrees": {"H–Si–N": [104, 118], "N–Si–N": [106, 120]}, "centre's_charge_e": {"intrinsic": 1.27, "Bader": 3.05}, "dipole_moment_D": 0.65, "highest_filled_level_eV": -5.84, "orbital_gap_eV": 5.58, "zero_point_energy_kJ_per_mol": 676.4, "entropy_at_298_K_J_per_mol_K": 493, "strongest_harmonic_infrared_bands_[cm⁻¹,km/mol]": [[1024, 388], [1248, 169], [1331, 208], [2979, 543], [3016, 316]], "atoms_Å": "Si 0.000 0.000 0.000; H -1.024 0.821 -0.705; C -0.105 -2.627 0.868; N -0.744 -1.541 0.170; C -1.816 -1.969 -0.690; H -0.821 -3.164 1.503; H 0.692 -2.250 1.511; H 0.335 -3.361 0.178; H -1.476 -2.673 -1.464; H -2.604 -2.472 -0.115; H -2.267 -1.111 -1.192; C 1.424 1.523 1.830; N 0.462 0.478 1.583; C -0.320 0.158 2.751; H 0.942 2.440 2.196; H 2.155 1.215 2.589; H 1.965 1.768 0.916; H -1.063 -0.602 2.516; H -0.846 1.041 3.141; H 0.318 -0.223 3.560; C 1.340 0.556 -2.359; N 1.406 0.160 -0.977; C 2.662 -0.445 -0.613; H 2.116 1.296 -2.594; H 1.482 -0.294 -3.043; H 0.372 1.007 -2.580; H 2.868 -1.353 -1.198; H 3.498 0.248 -0.779; H 2.662 -0.717 0.443"}}, {"species": "C4H8", "name": "1-butene", "formula": "C4H8", "smiles": "C=CCC", "spin": "singlet"}], "run_times": ["search over shapes, conformers and spins, with the learned potential OrbMol-v2, 3 runs (12 to 41 atoms): 36 to 251 s each on 4 vCPUs (AMD EPYC).", "PBE0-D3(BJ) relaxations and vibrations, in the DFT code, 2 runs (29 to 41 atoms): 75 to 323 s each on 16 vCPUs (AMD EPYC).", "single points in four functionals, with PBE0's charges and bond orders, in the DFT code, 3 runs (29 to 41 atoms): 69 to 386 s each on 16 vCPUs (AMD EPYC, Intel Xeon).", "PBE0-D3(BJ) relaxations and vibrations, in the DFT code (12 atoms): 38 s on 4 vCPUs (AMD EPYC).", "single points in four functionals, with PBE0's charges and bond orders, in the DFT code (12 atoms): 33 s on 4 vCPUs (AMD EPYC).", "CCSD(T) in a triple-zeta basis, and MP2 in a quadruple-zeta one, in the DFT code, 3 runs (29 to 41 atoms): 32 to 95 s each on one H200.", "CCSD(T) in a triple-zeta basis, and MP2 in a quadruple-zeta one, in the DFT code (12 atoms): 26 s on 8 vCPUs (AMD EPYC).", "search for the saddle point, with the learned potential OrbMol-v2 (41 atoms): 3,631 s on 4 vCPUs (AMD EPYC).", "PBE0-D3(BJ) saddle search and vibrations, in the DFT code (41 atoms): 398 s on 16 vCPUs (AMD EPYC)."]}